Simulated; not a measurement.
{"formula": "Hf2Pd9Te", "space_group": "P4/mmm", "property": "orbital make-up of the electronic states", "method": {"name": "r²SCAN, with Löwdin's projections of the states", "program": "our DFT code", "known_error": "In our tests on 61 crystals, our DFT code and VASP agreed within 0.05 eV on a centre and 1 point on a share nine times in ten, but another choice of orbitals often changes a share by 10 to 60% of itself, and typically moves a centre by 0.1 eV, or by 0.3 for an early metal's d and 0.7 for a metal's p."}, "notes": ["Our DFT code projects the states on free atoms' orbitals, made orthogonal by Löwdin's method, and our own script averages over energy, so counts and shares are approximate.", "A shell's centre is the mean energy of the middle 80% of its filled states, over all its element's atoms, and its marks are the means around their 10% and 90% points. Its count includes its share of the bonds, so a formally empty shell has one too.", "Energies are from the Fermi level, and states are counted down to −12 eV, or −17 for Hf 5d, Te 5s and Te 5p. A shell may have gaps between its marks, so its centre is a mean and needn't be a level. Weight in a distant band can pull a mark far out, and the centre too.", "Densities of states are of both spins, and are converged to about 5%, except beside narrow peaks and in dips. Those at the Fermi level are averaged over about 0.1 eV, so beside a steep edge they take in its tail.", "The rest of the states lies in shells that aren't named, such as most elements' outer s, or in no orbital, as between the atoms. Most metals' empty p shells aren't projected on, so their neighbours' counts and shares take in part of that weight.", "These states are calculated without spin–orbit coupling, which would split Hf 5d and Te 5p."], "values": {"filled_shells": {"Hf 5d": {"electrons_per_atom": 2.7, "centre_eV": -3.34, "lower_mark_eV": -5.3, "upper_mark_eV": -0.9}, "Pd 4d": {"electrons_per_atom": 9.3, "centre_eV": -3.07, "lower_mark_eV": -5.0, "upper_mark_eV": -1.2}, "Te 5s": {"electrons_per_atom": 1.8, "centre_eV": -12.17, "lower_mark_eV": -13.2, "upper_mark_eV": -4.4}, "Te 5p": {"electrons_per_atom": 4.1, "centre_eV": -4.53, "lower_mark_eV": -6.6, "upper_mark_eV": -0.4}}, "states_at_the_fermi_level_per_eV_per_atom": 0.47, "mean_states_per_eV_per_atom_in_ranges_from_the_fermi_level": {"−1.5 to 0 eV": 0.77, "−0.3 to 0 eV": 0.38, "0 to 0.3 eV": 0.28, "0 to 1.5 eV": 0.24}, "shares_at_the_fermi_level_percent": {"Pd 4d": 48, "Te 5p": 25, "Hf 5d": 12, "the rest": 14}, "states_at_the_fermi_level_per_eV_per_atom_of_its_element": {"Hf 5d": 0.34, "Pd 4d": 0.3, "Te 5s": 0.027, "Te 5p": 1.44}}, "structure": {"cell": {"a": 3.992, "c": 12.186}, "sites": [["Hf", "2g", 0, 0, 0.3353], ["Pd", "1c", 0.5, 0.5, 0], ["Pd", "2e", 0, 0.5, 0.5], ["Pd", "2h", 0.5, 0.5, 0.339], ["Pd", "4i", 0, 0.5, 0.1791], ["Te", "1a", 0, 0, 0]], "relaxed_in": "r²SCAN", "starting_structure": "a calculated one from the Alexandria database"}, "ground_state": {"method": "r²SCAN", "program": "our DFT code", "energy_above_hull_meV_per_atom": 26, "magnetic_order": "none"}, "notes_on_the_results": {"notes": ["Within 1.5 eV of the Fermi level the density of states, per eV and atom and averaged over about 0.1 eV, is highest (1.08) at −0.85 eV. Within 1.5 eV of the Fermi level it is lowest (0.16) at +1.20 eV."]}, "run_times": {"this_property": ["Our DFT code, r²SCAN single point with density of states (12 atoms, 243 k-points, 1,734-point k-mesh for the density of states): 40 s on 16 vCPUs (Intel Xeon)."]}}